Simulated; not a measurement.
{"formula": "NiGeO3", "space_group": "R-3", "property": "surface energy and band edges", "of": {"face": "(0 0 0 1)", "termination": "Ni, with 3 O at 0.93 Å beneath it as cut"}, "method": {"name": "r²SCAN+U (U = 2.4 eV on Ni) on a slab, with HSE06 for the band edges that are marked so", "program": "dft", "known_error": "Magnets with a gap are untested, and on ten faces of other crystals ionisation energies were on average 0.8 eV too low in r²SCAN and 0.4 eV off in HSE06, and up to 1.7 and 1.1 too low. No slab in those tests had a U."}, "notes": ["The slab was started in the crystal's magnetic order, and no other was tried at the face.", "The band edges are the crystal's own, and leave out the face's states in the gap.", "The moments are sizes, for each element's outermost atoms, however deep those lie. Each is within a sphere whose radius is about 0.4 of its atom's shortest bond, so a change in that bond at the face changes the value by that alone.", "The cut breaks 28.5 Ni–O (2.15 Å) bonds per nm², for the two new faces together.", "With a U, the d or f electrons at a face may have several states, and no other was sought.", "The slab is bare and stoichiometric. A learned potential (PET-OMat) chose its cut and starting positions, from which r²SCAN+U relaxed it, with its middle held. A reconstruction may have been missed.", "The remaining notes are on the crystal's structure and ground state.", "In our tests on oxides of divalent Mn or Ni, the gap in r²SCAN with a U was mostly too narrow, by up to 1.8 eV.", "r²SCAN+U can choose the wrong magnetic order, or give one to a crystal that really has none."], "structure": {"cell": {"a": 4.929, "c": 13.738}, "sites": [["Ni", "6c", 0, 0, 0.1448], ["Ge", "6c", 0, 0, 0.3469], ["O", "18f", 0.0185, 0.3736, 0.9231]], "relaxed_in": "r²SCAN+U (U = 2.4 eV on Ni)", "starting_structure": "a calculated one from the Alexandria database", "slab": {"atoms": 60, "thickness_A": 27.5, "surface_cell": {"a": 4.93, "b": 4.93, "gamma": 120.0}}}, "values": {"surface_energy_J_per_m2": 1.05, "ionisation_energy_eV": 5.76, "electron_affinity_eV": 2.06, "ionisation_energy_hse06_eV": 6.42, "electron_affinity_hse06_eV": 1.63, "gap_at_face_eV": 3.05, "empty_surface_states_below_conduction_bottom_eV": 0.65, "tensile_surface_stress_averaged_over_directions_N_per_m": -1.1, "outer_atoms_move_out_from_slab_middle_A": {"Ni": -0.43}, "moment_within_spheres_of_topmost_atoms_μB": {"Ni": 1.61}, "their_moment_within_spheres_in_the_crystal_μB": {"Ni": 1.7}}, "ground_state": {"method": "r²SCAN+U", "program": "dft", "energy_above_hull_meV_per_atom": 25, "magnetic_order": "antiferromagnetic"}, "run_times": {"this_property": ["The learned potential PET-OMat, first guess at the structure, which DFT may not use (20 atoms): 8 s on 4 vCPUs (AMD EPYC).", "The learned potential PET-OMat, screening and relaxations of candidate slabs, 4 runs: from 52 s (at most 96 atoms, 1 face) to 6.9 min (at most 200 atoms, 8 faces) on 16 vCPUs (Intel Xeon), summing to 10 min.", "r²SCAN+U relaxation in a fixed cell (40 atoms, 16 k-points, spin-polarised, cell with vacuum, 4 steps): 97 s on 4 vCPUs (Intel Xeon Platinum 8488C).", "r²SCAN+U relaxation in a fixed cell (80 atoms, 8 k-points, spin-polarised, cell with vacuum, 5 steps): 91 s on 16 vCPUs (AMD EPYC).", "r²SCAN+U single point, 3 runs (spin-polarised): from 20 s (20 atoms, 75 k-points) to 1.9 min (20 atoms, 90 k-points) on 4 vCPUs, summing to 2.7 min.", "r²SCAN+U single point (80 atoms, 10 k-points, spin-polarised, cell with vacuum): 5 s on one H100 GPU.", "r²SCAN+U relaxation in a fixed cell, 4 runs (spin-polarised, cell with vacuum): from 22 s (60 atoms, 16 k-points, 2 steps) to 3.5 min (120 atoms, 8 k-points, 4 steps) on 16 vCPUs (AMD EPYC), summing to 6.8 min.", "r²SCAN+U single point, 6 runs (spin-polarised, cell with vacuum): from 26 s (60 atoms, 6 k-points) to 2.2 min (120 atoms, 10 k-points) on 16 vCPUs (AMD EPYC), summing to 5.7 min.", "r²SCAN+U single point, 2 runs (spin-polarised): 23 s (20 atoms, 70 k-points) and 34 s (40 atoms, 9 k-points, cell with vacuum) on 4 vCPUs (AMD EPYC).", "r²SCAN+U single point with band energies, 3 runs (spin-polarised, cell with vacuum): from 41 s (60 atoms, 25 k-points, bands at 14 k-points) to 4.6 min (120 atoms, 10 k-points, bands at 22 k-points) on 16 vCPUs (AMD EPYC), summing to 8.3 min.", "r²SCAN+U single point with band energies, 2 runs (20 atoms, bands at 1 k-point, spin-polarised): 11 s (32 k-points) and 12 s (49 k-points) on 4 vCPUs (AMD EPYC).", "HSE06 single point with band energies (20 atoms, 32 k-points, bands at 3 k-points, spin-polarised): 37 s on 16 vCPUs (AMD EPYC).", "HSE06 single point, 3 runs (spin-polarised, cell with vacuum): from 2.4 min (40 atoms, 9 k-points) to 5.4 min (80 atoms, 3 k-points) on 16 vCPUs (AMD EPYC), summing to 13 min.", "Together these used 13 vCPU-hours and 5 s of an H100.", "These runs were for 3 cuts of its faces together."]}}